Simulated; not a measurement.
{"material": "amorphous Co₄₂Fe₃₈B₂₀", "nominal_atomic_percent": {"B": 20.0, "Co": 42.0, "Fe": 38.0}, "how_its_cells_were_made": "The learned potential PET-OMat-S 1.0 cooled 4 melts of about 100 atoms (starting temperature 2600 to 2800 K) at 71 to 77 K/ps, with its pressure corrected to DFT's, to 45% of their starting temperature, and then to 300 K in a few ps. VASP, in r²SCAN at one k-point, with collinear spin from a ferromagnetic start, then relaxed each glass's atoms and volume at 0 K. So fast a quench leaves more disorder than a real glass has, and the composition may really crystallise or unmix.", "cell": "Number 4 of 4. One cell's values scatter about the glass's.", "atoms_in_the_cell": {"B": 20, "Co": 42, "Fe": 38}, "structure": {"method": "A learned potential's quench, relaxed in r²SCAN by VASP.", "cubic_cell_side_angstrom": 10.072, "positions_angstrom": {"B": [[6.0, 6.43, 8.31], [9.23, 7.23, 0.85], [9.7, 1.74, 3.83], [8.06, 1.72, 1.15], [5.67, 8.5, 4.64], [10.05, 5.5, 4.61], [6.26, 8.56, 0.11], [5.04, 6.35, 2.51], [0.89, 2.69, 6.78], [1.7, 5.15, 4.81], [7.81, 3.55, 1.37], [7.33, 6.76, 7.21], [2.7, 3.83, 9.08], [2.51, 1.15, 4.43], [2.06, 8.64, 2.86], [5.85, 2.0, 4.71], [4.11, 6.72, 8.36], [5.59, 9.13, 6.48], [4.16, 5.48, 1.36], [2.08, 2.33, 8.24]], "Co": [[9.76, 8.75, 4.78], [3.77, 2.72, 4.64], [1.14, 9.1, 7.17], [7.24, 6.6, 1.66], [3.94, 1.22, 0.83], [4.1, 2.35, 8.72], [9.24, 7.39, 7.28], [2.54, 1.34, 6.51], [4.41, 0.36, 7.33], [0.44, 6.31, 8.99], [1.55, 6.91, 3.68], [2.97, 5.71, 9.88], [6.25, 0.2, 3.81], [8.13, 4.63, 3.24], [6.37, 0.37, 1.47], [0.4, 4.77, 6.48], [7.39, 8.5, 5.8], [7.23, 3.17, 5.71], [7.28, 8.79, 8.27], [2.36, 5.92, 7.59], [8.89, 2.42, 7.17], [8.35, 6.02, 5.48], [2.47, 7.88, 9.25], [6.19, 2.51, 0.51], [5.29, 6.67, 0.17], [0.76, 4.73, 2.94], [1.09, 6.76, 1.22], [2.74, 3.73, 6.9], [1.97, 9.45, 0.99], [6.27, 4.97, 6.7], [6.71, 2.85, 8.22], [8.86, 2.96, 9.72], [8.68, 0.47, 2.67], [8.11, 8.93, 0.79], [3.87, 7.66, 4.18], [5.0, 8.43, 8.44], [4.29, 9.03, 0.5], [9.29, 3.38, 4.85], [4.95, 2.26, 2.71], [0.41, 1.01, 5.57], [6.73, 0.84, 6.81], [1.82, 2.12, 0.16]], "Fe": [[3.64, 5.54, 5.54], [6.77, 4.69, 9.74], [3.3, 7.34, 1.77], [5.96, 4.53, 2.02], [10.06, 8.65, 2.17], [8.46, 4.83, 7.85], [3.68, 10.01, 2.81], [2.44, 2.5, 2.52], [4.37, 0.34, 5.09], [1.5, 3.07, 4.72], [1.1, 7.03, 5.95], [3.97, 3.61, 0.75], [1.11, 0.58, 3.03], [0.04, 8.73, 9.38], [9.2, 6.65, 3.01], [8.14, 0.93, 4.99], [5.59, 4.21, 4.36], [2.7, 0.17, 8.9], [5.0, 2.72, 6.58], [9.15, 5.11, 0.75], [5.64, 0.55, 9.23], [3.28, 4.83, 3.15], [8.07, 0.78, 9.15], [7.89, 6.88, 9.39], [7.75, 8.51, 3.45], [4.62, 4.68, 8.33], [7.28, 2.42, 3.11], [3.32, 8.26, 6.76], [2.07, 9.24, 4.87], [5.42, 7.06, 6.3], [0.64, 3.9, 8.62], [8.99, 9.83, 7.0], [10.02, 0.74, 0.66], [0.4, 1.15, 8.31], [9.8, 2.8, 2.1], [5.63, 8.32, 2.32], [1.43, 4.32, 0.82], [6.44, 6.47, 4.08]]}}, "density": {"method": "The volume that VASP's r²SCAN gave after the learned potential's quench.", "known_error": "Against 31 measured amorphous metals it was 3% high on average, and its root-mean-square error in a change was 9%.", "g_per_cm3": 7.82}}